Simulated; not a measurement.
{"material": "Be₄B on Si(110)", "family": "metallic compounds on silicon and germanium", "design": {"semiconductor": "Si", "face": "(110)", "contact": "Be4B"}, "name": "Be₄B on Si(110)", "semiconductor": "Si", "semiconductor_face": "(110)", "contact": "Be4B", "contact_structure": "relaxed from COD 1511458", "contact_space_group": "P4/nmm", "spin": "none, so any magnetic order is left out", "terminating_element": null, "segregated_element": null, "method": "Periodic cells of alternating semiconductor and contact, each with two interfaces and its own orientation of the contact, which takes the strain. The learned potential PET-MAD chose each cell's endings and arrangement. Our DFT code then relaxed all but the semiconductor's middle in r²SCAN (PAW, 480 eV). A barrier joins r²SCAN's Fermi level to the bulk's HSE06 band edges through the electrostatic potential in that middle, with spin–orbit coupling in the valence edge. It and the interface energy are means of the cell's two interfaces. The interface energy is against the bulk semiconductor and the strained contact, whose strain energy is the learned potential's, at the chemical potentials given, which are in the middle of any range that is left free, and against the pure element for any added atoms. That with no reservoir has each cell at the potentials that favour it least, of those that the two crystals allow. A relaxation has settled once its forces are under 0.12 eV/Å and the next step promises under 0.03 eV, or once they are under 0.35 eV/Å and two steps have gained under 0.03 eV.", "check_against_measurements": {"summary": "This method failed its comparison with measurements on such contacts. Against published barriers of 12 compound contacts on Si and Ge, half of them sputtered nitrides and most with one reading, it was 0.30 eV off (root mean square). The difference between two contacts was 0.36 eV off, which is worse than the 0.26 eV of predicting none, and had the right sign in only 7 of 18 pairs that differ by 0.2 eV or more. Three of the nitrides, including the worst miss, had an amorphous layer at the interface, which the calculation lacks, but it fails without them too. SiGe and interface energies are unchecked. So these values are this method's, and aren't known to be a real contact's.", "properties": {}}, "notes": ["with one cell, the barrier is that of the arrangement found, and another search could give a different one", "every interface is clean and at 0 K; the search lets the outer 3 to 4 Å of each crystal mix, which for a reactive metal can take up most or all of the contact, as that may be only 11 Å thick", "the search is short and can miss the lowest arrangement, and the barriers have no image lowering or band bending", "the k-mesh is shifted to leave out the zone's centre, so states at a band's very edge aren't sampled; a negative barrier means that the Fermi level lies in the band, and its size is rough", "VASP supplied the band edges' small steps from the k-mesh to the true extrema, and the spin–orbit shift"], "caution": "Some of these results are doubtful; see the notes after them.", "electron_barrier_eV": 0.25, "hole_barrier_eV": 0.87, "hse06_band_gap_eV": 1.12, "interface_energy_J_per_m2": 1.21, "interface_energy_with_no_reservoir_J_per_m2": 1.23, "values_are": "means over the cells", "cells_without_a_result": 0, "barrier_standard_error_eV": 0.21, "barrier_standard_error_is": "from the difference between a cell's two interfaces", "chemical_potentials_against_the_elements_eV": {"Si": 0.0, "Be": -0.01, "B": -0.04}, "cells": [{"contact_face": "(001)", "contact_strains_percent": [-0.6, -6.2], "area_angstrom2": 62.8, "formula": "B24Be85Si78", "electron_barrier_eV": 0.25, "hole_barrier_eV": 0.87, "interface_energy_J_per_m2": 1.21, "rough_electron_barriers_at_the_semiconductors_upper_and_lower_faces_from_the_field_in_its_middle_eV": [0.04, 0.46], "k_mesh": [4, 4, 1], "largest_force_eV_per_angstrom": 0.074, "relaxation_settled": true, "thickest_mixed_layer_angstrom": 0.0, "contact_atoms": 109, "contact_atoms_over_3.6_angstrom_from_the_semiconductors": 77, "structure_from_the_learned_potential": {"lattice_angstrom": [[3.846, 5.44, 0.0], [-7.693, 5.44, 0.0], [1.868, 0.001, 38.509]], "species": ["Be", "Be", "Be", "Be", "Be", "Be", "Be", "Be", "Be", "Be", "Be", "Be", "B", "B", "B", "B", "B", "B", "Be", "Be", "Be", "Be", "Be", "Be", "Be", "Be", "Be", "Be", "Be", "Be", "Be", "Si", "Si", "Si", "Si", "Si", "Si", "Si", "Si", "Si", "Si", "Si", "Si", "Si", "Si", "Si", "Si", "Si", "Si", "Si", "Si", "Si", "Si", "Si", "Si", "Si", "Si", "Si", "Si", "Si", "Si", "Si", "Si", "Si", "Si", "Si", "Si", "Si", "Si", "Si", "Si", "Si", "Si", "Si", "Si", "Si", "Si", "Si", "Si", "Si", "Si", "Si", "Si", "Si", "Si", "Si", "Si", "Si", "Si", "Si", "Si", "Si", "Si", "Si", "Si", "Si", "Si", "Si", "Si", "Si", "Si", "Si", "Si", "Si", "Si", "Si", "Si", "Si", "Si", "Be", "Be", "Be", "Be", "Be", "Be", "Be", "Be", "Be", "Be", "Be", "Be", "B", "B", "B", "B", "B", "B", "Be", "Be", "Be", "Be", "Be", "Be", "Be", "Be", "Be", "Be", "Be", "Be", "B", "B", "B", "B", "B", "B", "Be", "Be", "Be", "Be", "Be", "Be", "Be", "Be", "Be", "Be", "Be", "Be", "Be", "Be", "Be", "Be", "Be", "Be", "Be", "Be", "Be", "Be", "Be", "Be", "Be", "Be", "Be", "Be", "Be", "Be", "Be", "Be", "Be", "Be", "Be", "Be", "B", "B", "B", "B", "B", "B"], "cartesian_positions_angstrom": [[-2.926, 3.425, -15.734], [-1.309, 8.39, -15.725], [-0.681, 3.87, -15.721], [-0.976, 6.127, -15.722], [-5.456, 5.233, -15.698], [-0.351, 1.596, -15.693], [-3.546, 7.96, -15.698], [1.55, 4.322, -15.697], [-3.229, 5.712, -15.688], [1.266, 6.575, -15.687], [-3.884, 10.213, -15.666], [-5.785, 7.506, -15.661], [0.58, 2.95, -14.559], [-2.552, 9.334, -14.557], [-0.017, 7.464, -14.543], [-1.956, 4.814, -14.541], [2.506, 5.646, -14.501], [-4.488, 6.614, -14.496], [-1.215, 8.482, -13.595], [-0.621, 3.992, -13.589], [-2.806, 3.34, -13.595], [-3.448, 7.968, -13.527], [-0.512, 1.674, -13.502], [-5.416, 5.228, -13.496], [1.614, 4.204, -13.506], [-3.306, 5.582, -13.501], [-3.744, 10.388, -13.493], [-5.955, 7.327, -13.489], [-1.126, 6.25, -13.502], [1.201, 6.5, -13.495], [-6.804, 6.163, -11.858], [-3.979, 4.088, -11.721], [-1.697, 2.732, -11.694], [-1.988, 7.923, -11.549], [0.127, 4.351, -11.512], [-3.789, 9.45, -11.444], [1.897, 2.806, -11.437], [-3.872, 5.355, -9.686], [-1.871, 1.465, -9.668], [-1.952, 6.718, -9.58], [-5.749, 6.773, -9.584], [-0.005, 0.029, -9.576], [0.052, 5.555, -9.556], [-1.941, 8.138, -7.693], [-3.859, 4.051, -7.72], [0.037, 4.114, -7.688], [-1.891, 2.766, -7.708], [1.928, 2.724, -7.673], [-3.84, 9.515, -7.671], [-1.928, 6.789, -5.766], [-5.763, 6.792, -5.762], [-1.911, 1.381, -5.786], [-3.85, 5.424, -5.788], [-0.001, 0.008, -5.761], [0.015, 5.456, -5.76], [-3.846, 4.08, -3.846], [-3.846, 9.519, -3.846], [0.0, 4.08, -3.846], [-1.923, 8.159, -3.846], [1.923, 2.72, -3.846], [-1.923, 2.72, -3.846], [-1.923, 6.8, -1.923], [-5.77, 6.8, -1.923], [-1.923, 1.36, -1.923], [-3.846, 5.44, -1.923], [0.0, 0.0, -1.923], [0.0, 5.44, -1.923], [-3.846, 4.08, 0.0], [-3.846, 9.519, 0.0], [0.0, 4.08, 0.0], [-1.923, 8.159, 0.0], [1.923, 2.72, 0.0], [-1.923, 2.72, 0.0], [-1.923, 6.8, 1.923], [-5.77, 6.8, 1.923], [-1.923, 1.36, 1.923], [-3.846, 5.44, 1.923], [0.0, 0.0, 1.923], [0.0, 5.44, 1.923], [-3.846, 4.08, 3.846], [-3.846, 9.519, 3.846], [0.0, 4.08, 3.846], [-1.923, 8.159, 3.846], [1.923, 2.72, 3.846], [-1.923, 2.72, 3.846], [-1.941, 6.767, 5.747], [-5.757, 6.818, 5.785], [-1.928, 1.373, 5.784], [-3.87, 5.415, 5.788], [0.007, 0.027, 5.747], [0.004, 5.434, 5.778], [0.02, 4.065, 7.705], [-1.94, 2.747, 7.711], [-3.818, 9.566, 7.664], [-3.915, 4.03, 7.714], [-5.72, 8.189, 7.716], [-1.976, 8.1, 7.668], [-2.015, 6.619, 9.516], [0.062, 0.138, 9.526], [0.001, 5.455, 9.609], [-1.915, 1.375, 9.626], [-5.704, 6.897, 9.692], [-3.947, 5.301, 9.7], [-3.63, 9.702, 11.392], [-2.165, 7.878, 11.409], [0.015, 4.254, 11.607], [-5.591, 8.372, 11.617], [-1.904, 2.608, 11.626], [-4.08, 3.812, 11.632], [-5.992, 4.849, 13.407], [0.765, 5.993, 13.442], [-3.73, 7.41, 13.447], [-0.88, 1.258, 13.498], [-1.522, 5.84, 13.509], [-6.084, 7.163, 13.5], [-3.736, 5.027, 13.523], [-4.274, 9.764, 13.52], [-0.97, 3.551, 13.548], [1.185, 3.84, 13.549], [-1.538, 8.096, 13.546], [-3.081, 2.871, 13.571], [-4.888, 6.133, 14.456], [2.144, 5.237, 14.485], [-0.375, 7.04, 14.504], [-2.954, 8.865, 14.51], [0.23, 2.496, 14.526], [-2.305, 4.365, 14.534], [0.896, 6.152, 15.654], [-6.159, 7.033, 15.648], [-5.831, 4.764, 15.649], [-3.611, 5.26, 15.658], [-3.942, 7.518, 15.65], [-4.239, 9.78, 15.661], [-1.698, 7.93, 15.674], [-0.715, 1.157, 15.682], [-1.046, 3.416, 15.695], [-1.335, 5.67, 15.698], [-3.302, 2.986, 15.705], [1.195, 3.876, 15.704], [-7.126, 5.687, 16.872], [-4.571, 3.868, 16.892], [-2.003, 2.064, 16.902], [-5.203, 8.41, 16.879], [-2.647, 6.591, 16.879], [-0.075, 4.777, 16.915], [-4.24, 9.768, 17.816], [-1.691, 7.951, 17.822], [0.884, 6.141, 17.823], [-6.167, 7.046, 17.808], [-3.607, 5.234, 17.815], [-1.042, 3.42, 17.837], [-0.714, 1.152, 17.823], [-5.851, 4.782, 17.81], [-3.291, 2.968, 17.837], [1.212, 3.871, 17.834], [-3.926, 7.5, 17.811], [-1.367, 5.688, 17.83], [-7.123, 5.686, 19.118], [-4.579, 3.88, 19.114], [-2.0, 2.056, 19.111], [-5.197, 8.399, 19.115], [-2.654, 6.597, 19.12], [-0.078, 4.782, 19.11], [2.177, 5.232, 19.363], [-2.966, 8.859, 19.364], [-0.412, 7.048, 19.363], [0.249, 2.503, 19.362], [-4.889, 6.142, 19.363], [-2.331, 4.334, 19.365], [-4.239, 9.764, 20.662], [-1.688, 7.956, 20.66], [0.882, 6.139, 20.64], [-6.165, 7.044, 20.667], [-3.611, 5.235, 20.664], [-1.04, 3.419, 20.639], [-0.721, 1.153, 20.659], [-5.847, 4.778, 20.673], [-3.287, 2.965, 20.641], [1.204, 3.869, 20.642], [-3.929, 7.498, 20.675], [-1.358, 5.683, 20.658], [2.161, 5.227, 21.573], [-2.965, 8.858, 21.61], [-0.399, 7.046, 21.579], [0.238, 2.512, 21.589], [-4.888, 6.137, 21.611], [-2.323, 4.323, 21.579]]}, "structure_relaxed_in_r2scan": {"lattice_angstrom": [[3.846, 5.44, 0.0], [-7.693, 5.44, 0.0], [1.871, 0.02, 38.561]], "species": ["Be", "Be", "Be", "Be", "Be", "Be", "Be", "Be", "Be", "Be", "Be", "Be", "B", "B", "B", "B", "B", "B", "Be", "Be", "Be", "Be", "Be", "Be", "Be", "Be", "Be", "Be", "Be", "Be", "Be", "Si", "Si", "Si", "Si", "Si", "Si", "Si", "Si", "Si", "Si", "Si", "Si", "Si", "Si", "Si", "Si", "Si", "Si", "Si", "Si", "Si", "Si", "Si", "Si", "Si", "Si", "Si", "Si", "Si", "Si", "Si", "Si", "Si", "Si", "Si", "Si", "Si", "Si", "Si", "Si", "Si", "Si", "Si", "Si", "Si", "Si", "Si", "Si", "Si", "Si", "Si", "Si", "Si", "Si", "Si", "Si", "Si", "Si", "Si", "Si", "Si", "Si", "Si", "Si", "Si", "Si", "Si", "Si", "Si", "Si", "Si", "Si", "Si", "Si", "Si", "Si", "Si", "Si", "Be", "Be", "Be", "Be", "Be", "Be", "Be", "Be", "Be", "Be", "Be", "Be", "B", "B", "B", "B", "B", "B", "Be", "Be", "Be", "Be", "Be", "Be", "Be", "Be", "Be", "Be", "Be", "Be", "B", "B", "B", "B", "B", "B", "Be", "Be", "Be", "Be", "Be", "Be", "Be", "Be", "Be", "Be", "Be", "Be", "Be", "Be", "Be", "Be", "Be", "Be", "Be", "Be", "Be", "Be", "Be", "Be", "Be", "Be", "Be", "Be", "Be", "Be", "Be", "Be", "Be", "Be", "Be", "Be", "B", "B", "B", "B", "B", "B"], "cartesian_positions_angstrom": [[-2.892, 3.395, -15.647], [-1.283, 8.365, -15.723], [-0.654, 3.861, -15.737], [-0.962, 6.108, -15.702], [-5.43, 5.208, -15.693], [-0.342, 1.578, -15.74], [-3.523, 7.936, -15.709], [1.587, 4.29, -15.724], [-3.203, 5.682, -15.701], [1.27, 6.55, -15.714], [-3.853, 10.181, -15.71], [-5.763, 7.478, -15.706], [0.613, 2.927, -14.61], [-2.544, 9.305, -14.589], [0.013, 7.446, -14.533], [-1.94, 4.772, -14.535], [2.538, 5.607, -14.573], [-4.475, 6.608, -14.547], [-1.228, 8.429, -13.614], [-0.67, 3.834, -13.624], [-2.842, 3.355, -13.399], [-3.474, 7.963, -13.549], [-0.319, 1.529, -13.64], [-5.5, 5.279, -13.519], [1.575, 4.238, -13.561], [-3.316, 5.564, -13.562], [-3.782, 10.265, -13.542], [-5.852, 7.411, -13.536], [-0.99, 6.129, -13.539], [1.338, 6.578, -13.569], [-6.911, 6.225, -11.971], [-4.272, 4.269, -11.796], [-1.28, 2.396, -11.795], [-2.047, 7.938, -11.573], [0.154, 4.357, -11.592], [-3.816, 9.464, -11.422], [1.907, 2.814, -11.429], [-3.922, 5.377, -9.713], [-1.86, 1.422, -9.678], [-1.97, 6.72, -9.608], [-5.783, 6.821, -9.556], [0.0, -0.015, -9.531], [0.03, 5.53, -9.605], [-1.95, 8.121, -7.701], [-3.879, 4.054, -7.751], [0.022, 4.119, -7.701], [-1.907, 2.764, -7.738], [1.915, 2.731, -7.638], [-3.843, 9.503, -7.628], [-1.934, 6.788, -5.769], [-5.771, 6.789, -5.746], [-1.923, 1.39, -5.799], [-3.856, 5.415, -5.8], [-0.01, 0.012, -5.744], [0.004, 5.454, -5.769], [-3.846, 4.08, -3.846], [-3.846, 9.519, -3.846], [0.0, 4.08, -3.846], [-1.923, 8.159, -3.846], [1.923, 2.72, -3.846], [-1.923, 2.72, -3.846], [-1.923, 6.8, -1.923], [-5.77, 6.8, -1.923], [-1.923, 1.36, -1.923], [-3.846, 5.44, -1.923], [0.0, 0.0, -1.923], [0.0, 5.44, -1.923], [-3.846, 4.08, 0.0], [-3.846, 9.519, 0.0], [0.0, 4.08, 0.0], [-1.923, 8.159, 0.0], [1.923, 2.72, 0.0], [-1.923, 2.72, 0.0], [-1.923, 6.8, 1.923], [-5.77, 6.8, 1.923], [-1.923, 1.36, 1.923], [-3.846, 5.44, 1.923], [0.0, 0.0, 1.923], [0.0, 5.44, 1.923], [-3.846, 4.08, 3.846], [-3.846, 9.519, 3.846], [0.0, 4.08, 3.846], [-1.923, 8.159, 3.846], [1.923, 2.72, 3.846], [-1.923, 2.72, 3.846], [-1.95, 6.767, 5.741], [-5.76, 6.827, 5.789], [-1.939, 1.372, 5.782], [-3.879, 5.416, 5.786], [0.004, 0.036, 5.74], [-0.006, 5.43, 5.779], [0.002, 4.068, 7.708], [-1.957, 2.746, 7.706], [-3.819, 9.586, 7.655], [-3.93, 4.034, 7.715], [-5.724, 8.211, 7.716], [-1.992, 8.101, 7.654], [-2.028, 6.634, 9.503], [0.052, 0.169, 9.507], [-0.024, 5.446, 9.61], [-1.944, 1.375, 9.613], [-5.707, 6.934, 9.698], [-3.964, 5.309, 9.697], [-3.626, 9.769, 11.388], [-2.202, 7.9, 11.391], [-0.042, 4.266, 11.636], [-5.592, 8.445, 11.619], [-1.93, 2.559, 11.644], [-4.093, 3.797, 11.618], [-5.957, 4.82, 13.457], [0.876, 6.089, 13.463], [-3.77, 7.442, 13.469], [-0.778, 1.176, 13.53], [-1.344, 5.723, 13.533], [-6.06, 7.16, 13.51], [-3.682, 5.076, 13.515], [-4.273, 9.73, 13.538], [-0.994, 3.45, 13.572], [1.165, 3.86, 13.571], [-1.578, 8.008, 13.546], [-3.144, 2.931, 13.573], [-4.866, 6.128, 14.431], [2.169, 5.227, 14.48], [-0.352, 7.037, 14.484], [-2.939, 8.852, 14.494], [0.253, 2.477, 14.506], [-2.284, 4.355, 14.505], [0.911, 6.137, 15.66], [-6.132, 7.028, 15.662], [-5.82, 4.752, 15.65], [-3.595, 5.24, 15.662], [-3.908, 7.511, 15.652], [-4.215, 9.772, 15.673], [-1.669, 7.928, 15.674], [-0.696, 1.149, 15.682], [-1.018, 3.411, 15.698], [-1.327, 5.67, 15.685], [-3.277, 2.966, 15.692], [1.235, 3.864, 15.694], [-7.105, 5.679, 16.852], [-4.546, 3.865, 16.866], [-1.98, 2.056, 16.872], [-5.181, 8.4, 16.865], [-2.623, 6.585, 16.852], [-0.053, 4.771, 16.878], [-4.214, 9.76, 17.82], [-1.667, 7.944, 17.818], [0.905, 6.135, 17.819], [-6.144, 7.036, 17.808], [-3.583, 5.228, 17.809], [-1.018, 3.412, 17.831], [-0.698, 1.142, 17.828], [-5.825, 4.775, 17.819], [-3.267, 2.956, 17.833], [1.231, 3.868, 17.836], [-3.902, 7.488, 17.82], [-1.338, 5.685, 17.828], [-7.103, 5.682, 19.138], [-4.545, 3.871, 19.13], [-1.98, 2.05, 19.135], [-5.182, 8.392, 19.13], [-2.624, 6.582, 19.14], [-0.059, 4.778, 19.132], [2.19, 5.23, 19.378], [-2.939, 8.851, 19.382], [-0.38, 7.037, 19.379], [0.262, 2.503, 19.382], [-4.862, 6.13, 19.377], [-2.3, 4.323, 19.386], [-4.221, 9.762, 20.676], [-1.661, 7.94, 20.684], [0.904, 6.134, 20.683], [-6.148, 7.035, 20.682], [-3.579, 5.23, 20.696], [-1.02, 3.412, 20.699], [-0.698, 1.145, 20.695], [-5.821, 4.773, 20.694], [-3.266, 2.962, 20.689], [1.229, 3.863, 20.679], [-3.908, 7.493, 20.696], [-1.338, 5.68, 20.701], [2.184, 5.223, 21.614], [-2.941, 8.852, 21.614], [-0.374, 7.042, 21.626], [0.26, 2.508, 21.626], [-4.863, 6.132, 21.632], [-2.297, 4.318, 21.635]]}}], "notes_on_the_results": {"notes": ["at electron barriers under 0.11 eV the Fermi level is inside r²SCAN's own conduction band, whose electrons may hold the barrier up"]}, "run_times": ["structure search with the learned potential PET-MAD, 2 runs (187 to 193 atoms): 1,587 to 1,799 s each on 16 vCPUs (Intel Xeon).", "r²SCAN relaxation in our DFT code (187 atoms): 205 s on 16 vCPUs (AMD EPYC).", "r²SCAN single point in our DFT code (187 atoms): 562 s on 16 vCPUs (Intel Xeon)."]}